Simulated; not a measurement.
{"series": "Core levels of the products of the adsorption of Si(nPr)(OMe)3 on the close-packed faces of bare metals", "what_changes": "the metal", "about": "These values are gathered from the members' own records, and the series may have further members that aren't given here. A pair of members is compared in the methods that have both. The methods disagree on it if two put it in opposite orders, each by more than any stated margin, and it's otherwise too close to tell if one is within that margin. Signs are counted likewise. A percentage is null where the mean size is within the margin. Agreement between methods doesn't show that they're right.", "quantities": [{"quantity": "Si 2p3/2 binding energy from the Fermi level, in eV", "methods_and_checks": ["Plane-wave PAW DFT in VASP 6.6.1, as the difference of total energies with and without a core hole, corrected on a surface for the hole's periodic images. Each functional takes the same structure, which r²SCAN+rVV10 in our DFT code relaxed, mostly from a learned potential's proposal. Each element's binding energies are tied to one measured line, so the functionals' agreement on their size shows little, and it's their changes between members that test them. The runs have a frozen core, and on our test molecules r²SCAN's 2p shifts of Al, Si, P and S were on average 6 to 7% larger than all-electron PySCF's, by up to 0.6 eV, and some metals' were off by as large a share or more. A small shift whose initial- and final-state parts nearly cancel can be off by a larger one. A member with unlike atoms of an element gives the sort that its note names. Unless the quantity names an element, that atom can be of another element from one member to the next, as the one that binds comes first. Outside metals each face has its own zero, its vacuum level, so a change of binding energy between faces includes that of their potentials, and spectra wouldn't show it as it stands. Members can differ in their site and coverage, and their own records have the known errors."], "members": [{"member": "bare Mo(110)", "note": "2p3/2 of Si in C5H13O2Si, bonded to 2 O and C, and to 2 Mo of the surface; its sort is unchecked against measurements", "r²SCAN": 100.87, "RPBE": 100.84, "PBEsol": 100.85}, {"member": "bare W(110)", "note": "2p3/2 of Si in C5H13O2Si, bonded to 2 O and C, and to W of the surface; its sort is unchecked against measurements", "r²SCAN": 100.81, "RPBE": 100.82, "PBEsol": 100.84}], "agreement": {"margin": 0.1, "all methods": {"on_each_member's_sign": {"agree": 2, "disagree": 0}, "on_each_pair's_order": {"agree": 0, "disagree": 0, "too_close_to_tell": 1}}, "RPBE against r²SCAN": {"on_each_member's_sign": {"agree": 2, "disagree": 0}, "on_each_pair's_order": {"agree": 0, "disagree": 0, "too_close_to_tell": 1}, "mean_difference": -0.01, "mean_absolute_difference_as_percent_of_the_mean_size": 0.0, "mean_absolute_difference_in_changes_between_members_as_percent_of_their_mean_size": null}, "PBEsol against r²SCAN": {"on_each_member's_sign": {"agree": 2, "disagree": 0}, "on_each_pair's_order": {"agree": 0, "disagree": 0, "too_close_to_tell": 1}, "mean_difference": 0.005, "mean_absolute_difference_as_percent_of_the_mean_size": 0.0, "mean_absolute_difference_in_changes_between_members_as_percent_of_their_mean_size": null}}}, {"quantity": "shift from free Si(nPr)(OMe)3's Si bonded to 3 O and C, in eV", "methods_and_checks": ["Plane-wave PAW DFT in VASP 6.6.1, as the difference of total energies with and without a core hole, corrected on a surface for the hole's periodic images. Each functional takes the same structure, which r²SCAN+rVV10 in our DFT code relaxed, mostly from a learned potential's proposal. Each element's binding energies are tied to one measured line, so the functionals' agreement on their size shows little, and it's their changes between members that test them. The runs have a frozen core, and on our test molecules r²SCAN's 2p shifts of Al, Si, P and S were on average 6 to 7% larger than all-electron PySCF's, by up to 0.6 eV, and some metals' were off by as large a share or more. A small shift whose initial- and final-state parts nearly cancel can be off by a larger one. A member with unlike atoms of an element gives the sort that its note names. Unless the quantity names an element, that atom can be of another element from one member to the next, as the one that binds comes first. Outside metals each face has its own zero, its vacuum level, so a change of binding energy between faces includes that of their potentials, and spectra wouldn't show it as it stands. Members can differ in their site and coverage, and their own records have the known errors."], "members": [{"member": "bare Mo(110)", "note": "2p3/2 of Si in C5H13O2Si, bonded to 2 O and C, and to 2 Mo of the surface; counted from free Si(nPr)(OMe)3's Si bonded to 3 O and C; its sort is unchecked against measurements", "r²SCAN": -1.63, "RPBE": -1.69, "PBEsol": -1.44}, {"member": "bare W(110)", "note": "2p3/2 of Si in C5H13O2Si, bonded to 2 O and C, and to W of the surface; counted from free Si(nPr)(OMe)3's Si bonded to 3 O and C; its sort is unchecked against measurements", "r²SCAN": -1.4, "RPBE": -1.47, "PBEsol": -1.28}], "agreement": {"margin": 0.1, "all methods": {"on_each_member's_sign": {"agree": 2, "disagree": 0}, "on_each_pair's_order": {"agree": 1, "disagree": 0}}, "RPBE against r²SCAN": {"on_each_member's_sign": {"agree": 2, "disagree": 0}, "on_each_pair's_order": {"agree": 1, "disagree": 0}, "mean_difference": -0.065, "mean_absolute_difference_as_percent_of_the_mean_size": 4.3, "mean_absolute_difference_in_changes_between_members_as_percent_of_their_mean_size": 4.3}, "PBEsol against r²SCAN": {"on_each_member's_sign": {"agree": 2, "disagree": 0}, "on_each_pair's_order": {"agree": 1, "disagree": 0}, "mean_difference": 0.155, "mean_absolute_difference_as_percent_of_the_mean_size": 10.2, "mean_absolute_difference_in_changes_between_members_as_percent_of_their_mean_size": 30.4}}}, {"quantity": "O 1s binding energy from the Fermi level, in eV", "methods_and_checks": ["Plane-wave PAW DFT in VASP 6.6.1, as the difference of total energies with and without a core hole, corrected on a surface for the hole's periodic images. Each functional takes the same structure, which r²SCAN+rVV10 in our DFT code relaxed, mostly from a learned potential's proposal. Each element's binding energies are tied to one measured line, so the functionals' agreement on their size shows little, and it's their changes between members that test them. The runs have a frozen core, and on our test molecules r²SCAN's 2p shifts of Al, Si, P and S were on average 6 to 7% larger than all-electron PySCF's, by up to 0.6 eV, and some metals' were off by as large a share or more. A small shift whose initial- and final-state parts nearly cancel can be off by a larger one. A member with unlike atoms of an element gives the sort that its note names. Unless the quantity names an element, that atom can be of another element from one member to the next, as the one that binds comes first. Outside metals each face has its own zero, its vacuum level, so a change of binding energy between faces includes that of their potentials, and spectra wouldn't show it as it stands. Members can differ in their site and coverage, and their own records have the known errors."], "members": [{"member": "bare Mo(110)", "note": "1s of O in CH3O, bonded to C, and to 3 Mo of the surface; its sort is unchecked against measurements", "r²SCAN": 532.08, "RPBE": 532.1, "PBEsol": 532.3}, {"member": "bare W(110)", "note": "1s of O in CH3O, bonded to C, and to W of the surface; its sort is unchecked against measurements", "r²SCAN": 531.01, "RPBE": 531.05, "PBEsol": 531.21}], "agreement": {"margin": 0.1, "all methods": {"on_each_member's_sign": {"agree": 2, "disagree": 0}, "on_each_pair's_order": {"agree": 1, "disagree": 0}}, "RPBE against r²SCAN": {"on_each_member's_sign": {"agree": 2, "disagree": 0}, "on_each_pair's_order": {"agree": 1, "disagree": 0}, "mean_difference": 0.03, "mean_absolute_difference_as_percent_of_the_mean_size": 0.0, "mean_absolute_difference_in_changes_between_members_as_percent_of_their_mean_size": 1.9}, "PBEsol against r²SCAN": {"on_each_member's_sign": {"agree": 2, "disagree": 0}, "on_each_pair's_order": {"agree": 1, "disagree": 0}, "mean_difference": 0.21, "mean_absolute_difference_as_percent_of_the_mean_size": 0.0, "mean_absolute_difference_in_changes_between_members_as_percent_of_their_mean_size": 1.9}}}, {"quantity": "shift from free Si(nPr)(OMe)3's O bonded to C and Si, in eV", "methods_and_checks": ["Plane-wave PAW DFT in VASP 6.6.1, as the difference of total energies with and without a core hole, corrected on a surface for the hole's periodic images. Each functional takes the same structure, which r²SCAN+rVV10 in our DFT code relaxed, mostly from a learned potential's proposal. Each element's binding energies are tied to one measured line, so the functionals' agreement on their size shows little, and it's their changes between members that test them. The runs have a frozen core, and on our test molecules r²SCAN's 2p shifts of Al, Si, P and S were on average 6 to 7% larger than all-electron PySCF's, by up to 0.6 eV, and some metals' were off by as large a share or more. A small shift whose initial- and final-state parts nearly cancel can be off by a larger one. A member with unlike atoms of an element gives the sort that its note names. Unless the quantity names an element, that atom can be of another element from one member to the next, as the one that binds comes first. Outside metals each face has its own zero, its vacuum level, so a change of binding energy between faces includes that of their potentials, and spectra wouldn't show it as it stands. Members can differ in their site and coverage, and their own records have the known errors."], "members": [{"member": "bare Mo(110)", "note": "1s of O in CH3O, bonded to C, and to 3 Mo of the surface; counted from free Si(nPr)(OMe)3's O bonded to C and Si; its sort is unchecked against measurements", "r²SCAN": -1.08, "RPBE": -1.13, "PBEsol": -0.85}, {"member": "bare W(110)", "note": "1s of O in CH3O, bonded to C, and to W of the surface; counted from free Si(nPr)(OMe)3's O bonded to C and Si; its sort is unchecked against measurements", "r²SCAN": -1.87, "RPBE": -1.95, "PBEsol": -1.76}], "agreement": {"margin": 0.1, "all methods": {"on_each_member's_sign": {"agree": 2, "disagree": 0}, "on_each_pair's_order": {"agree": 1, "disagree": 0}}, "RPBE against r²SCAN": {"on_each_member's_sign": {"agree": 2, "disagree": 0}, "on_each_pair's_order": {"agree": 1, "disagree": 0}, "mean_difference": -0.065, "mean_absolute_difference_as_percent_of_the_mean_size": 4.4, "mean_absolute_difference_in_changes_between_members_as_percent_of_their_mean_size": 3.8}, "PBEsol against r²SCAN": {"on_each_member's_sign": {"agree": 2, "disagree": 0}, "on_each_pair's_order": {"agree": 1, "disagree": 0}, "mean_difference": 0.17, "mean_absolute_difference_as_percent_of_the_mean_size": 11.5, "mean_absolute_difference_in_changes_between_members_as_percent_of_their_mean_size": 15.2}}}, {"quantity": "C 1s binding energy from the Fermi level, in eV", "methods_and_checks": ["Plane-wave PAW DFT in VASP 6.6.1, as the difference of total energies with and without a core hole, corrected on a surface for the hole's periodic images. Each functional takes the same structure, which r²SCAN+rVV10 in our DFT code relaxed, mostly from a learned potential's proposal. Each element's binding energies are tied to one measured line, so the functionals' agreement on their size shows little, and it's their changes between members that test them. The runs have a frozen core, and on our test molecules r²SCAN's 2p shifts of Al, Si, P and S were on average 6 to 7% larger than all-electron PySCF's, by up to 0.6 eV, and some metals' were off by as large a share or more. A small shift whose initial- and final-state parts nearly cancel can be off by a larger one. A member with unlike atoms of an element gives the sort that its note names. Unless the quantity names an element, that atom can be of another element from one member to the next, as the one that binds comes first. Outside metals each face has its own zero, its vacuum level, so a change of binding energy between faces includes that of their potentials, and spectra wouldn't show it as it stands. Members can differ in their site and coverage, and their own records have the known errors."], "members": [{"member": "bare Mo(110)", "note": "1s of C in C5H13O2Si, bonded to 2 H, C and Si; its sort is unchecked against measurements", "r²SCAN": 284.08, "RPBE": 284.1, "PBEsol": 284.15}, {"member": "bare W(110)", "note": "1s of C in CH3O, bonded to 3 H and O; its sort is unchecked against measurements", "r²SCAN": 285.97, "RPBE": 285.96, "PBEsol": 285.92}]}, {"quantity": "shift from free Si(nPr)(OMe)3's C bonded to 2 H, C and Si, in eV", "methods_and_checks": ["Plane-wave PAW DFT in VASP 6.6.1, as the difference of total energies with and without a core hole, corrected on a surface for the hole's periodic images. Each functional takes the same structure, which r²SCAN+rVV10 in our DFT code relaxed, mostly from a learned potential's proposal. Each element's binding energies are tied to one measured line, so the functionals' agreement on their size shows little, and it's their changes between members that test them. The runs have a frozen core, and on our test molecules r²SCAN's 2p shifts of Al, Si, P and S were on average 6 to 7% larger than all-electron PySCF's, by up to 0.6 eV, and some metals' were off by as large a share or more. A small shift whose initial- and final-state parts nearly cancel can be off by a larger one. A member with unlike atoms of an element gives the sort that its note names. Unless the quantity names an element, that atom can be of another element from one member to the next, as the one that binds comes first. Outside metals each face has its own zero, its vacuum level, so a change of binding energy between faces includes that of their potentials, and spectra wouldn't show it as it stands. Members can differ in their site and coverage, and their own records have the known errors."], "members": [{"member": "bare Mo(110)", "note": "1s of C in C5H13O2Si, bonded to 2 H, C and Si; counted from free Si(nPr)(OMe)3's C bonded to 2 H, C and Si; its sort is unchecked against measurements", "r²SCAN": -1.07, "RPBE": -1.21, "PBEsol": -1.01}, {"member": "bare W(110)", "note": "1s of C in C5H13O2Si, bonded to 2 H, C and Si; counted from free Si(nPr)(OMe)3's C bonded to 2 H, C and Si; its sort is unchecked against measurements", "r²SCAN": -0.64, "RPBE": -0.77, "PBEsol": -0.63}], "agreement": {"margin": 0.1, "all methods": {"on_each_member's_sign": {"agree": 2, "disagree": 0}, "on_each_pair's_order": {"agree": 1, "disagree": 0}}, "RPBE against r²SCAN": {"on_each_member's_sign": {"agree": 2, "disagree": 0}, "on_each_pair's_order": {"agree": 1, "disagree": 0}, "mean_difference": -0.135, "mean_absolute_difference_as_percent_of_the_mean_size": 15.8, "mean_absolute_difference_in_changes_between_members_as_percent_of_their_mean_size": 2.3}, "PBEsol against r²SCAN": {"on_each_member's_sign": {"agree": 2, "disagree": 0}, "on_each_pair's_order": {"agree": 1, "disagree": 0}, "mean_difference": 0.035, "mean_absolute_difference_as_percent_of_the_mean_size": 4.1, "mean_absolute_difference_in_changes_between_members_as_percent_of_their_mean_size": 11.6}}}, {"quantity": "shift from free Si(nPr)(OMe)3's C bonded to 3 H and O, in eV", "methods_and_checks": ["Plane-wave PAW DFT in VASP 6.6.1, as the difference of total energies with and without a core hole, corrected on a surface for the hole's periodic images. Each functional takes the same structure, which r²SCAN+rVV10 in our DFT code relaxed, mostly from a learned potential's proposal. Each element's binding energies are tied to one measured line, so the functionals' agreement on their size shows little, and it's their changes between members that test them. The runs have a frozen core, and on our test molecules r²SCAN's 2p shifts of Al, Si, P and S were on average 6 to 7% larger than all-electron PySCF's, by up to 0.6 eV, and some metals' were off by as large a share or more. A small shift whose initial- and final-state parts nearly cancel can be off by a larger one. A member with unlike atoms of an element gives the sort that its note names. Unless the quantity names an element, that atom can be of another element from one member to the next, as the one that binds comes first. Outside metals each face has its own zero, its vacuum level, so a change of binding energy between faces includes that of their potentials, and spectra wouldn't show it as it stands. Members can differ in their site and coverage, and their own records have the known errors."], "members": [{"member": "bare Mo(110)", "note": "1s of C in CH3O, bonded to 3 H and O; counted from free Si(nPr)(OMe)3's C bonded to 3 H and O (the mean of 3 such atoms, at 292.16 eV in r²SCAN, which lie from 292.09 to 292.29); its sort is unchecked against measurements", "r²SCAN": -1.35, "RPBE": -1.5, "PBEsol": -1.31}, {"member": "bare W(110)", "note": "1s of C in CH3O, bonded to 3 H and O; counted from free Si(nPr)(OMe)3's C bonded to 3 H and O (the mean of 3 such atoms, at 292.16 eV in r²SCAN, which lie from 292.09 to 292.29); its sort is unchecked against measurements", "r²SCAN": -1.27, "RPBE": -1.4, "PBEsol": -1.27}], "agreement": {"margin": 0.1, "all methods": {"on_each_member's_sign": {"agree": 2, "disagree": 0}, "on_each_pair's_order": {"agree": 0, "disagree": 0, "too_close_to_tell": 1}}, "RPBE against r²SCAN": {"on_each_member's_sign": {"agree": 2, "disagree": 0}, "on_each_pair's_order": {"agree": 0, "disagree": 0, "too_close_to_tell": 1}, "mean_difference": -0.14, "mean_absolute_difference_as_percent_of_the_mean_size": 10.7, "mean_absolute_difference_in_changes_between_members_as_percent_of_their_mean_size": null}, "PBEsol against r²SCAN": {"on_each_member's_sign": {"agree": 2, "disagree": 0}, "on_each_pair's_order": {"agree": 0, "disagree": 0, "too_close_to_tell": 1}, "mean_difference": 0.02, "mean_absolute_difference_as_percent_of_the_mean_size": 1.5, "mean_absolute_difference_in_changes_between_members_as_percent_of_their_mean_size": null}}}, {"quantity": "shift from free Si(nPr)(OMe)3's C bonded to 2 H and 2 C, in eV", "methods_and_checks": ["Plane-wave PAW DFT in VASP 6.6.1, as the difference of total energies with and without a core hole, corrected on a surface for the hole's periodic images. Each functional takes the same structure, which r²SCAN+rVV10 in our DFT code relaxed, mostly from a learned potential's proposal. Each element's binding energies are tied to one measured line, so the functionals' agreement on their size shows little, and it's their changes between members that test them. The runs have a frozen core, and on our test molecules r²SCAN's 2p shifts of Al, Si, P and S were on average 6 to 7% larger than all-electron PySCF's, by up to 0.6 eV, and some metals' were off by as large a share or more. A small shift whose initial- and final-state parts nearly cancel can be off by a larger one. A member with unlike atoms of an element gives the sort that its note names. Unless the quantity names an element, that atom can be of another element from one member to the next, as the one that binds comes first. Outside metals each face has its own zero, its vacuum level, so a change of binding energy between faces includes that of their potentials, and spectra wouldn't show it as it stands. Members can differ in their site and coverage, and their own records have the known errors."], "members": [{"member": "bare Mo(110)", "note": "1s of C in C5H13O2Si, bonded to 2 H and 2 C; counted from free Si(nPr)(OMe)3's C bonded to 2 H and 2 C; its sort is unchecked against measurements", "r²SCAN": -0.86, "RPBE": -1.01, "PBEsol": -0.86}, {"member": "bare W(110)", "note": "1s of C in C5H13O2Si, bonded to 2 H and 2 C; counted from free Si(nPr)(OMe)3's C bonded to 2 H and 2 C; its own record has a doubt; its sort is unchecked against measurements", "r²SCAN": -0.71, "RPBE": -0.82, "PBEsol": -0.72}], "agreement": {"margin": 0.1, "all methods": {"on_each_member's_sign": {"agree": 2, "disagree": 0}, "on_each_pair's_order": {"agree": 1, "disagree": 0}}, "RPBE against r²SCAN": {"on_each_member's_sign": {"agree": 2, "disagree": 0}, "on_each_pair's_order": {"agree": 1, "disagree": 0}, "mean_difference": -0.13, "mean_absolute_difference_as_percent_of_the_mean_size": 16.6, "mean_absolute_difference_in_changes_between_members_as_percent_of_their_mean_size": 26.7}, "PBEsol against r²SCAN": {"on_each_member's_sign": {"agree": 2, "disagree": 0}, "on_each_pair's_order": {"agree": 1, "disagree": 0}, "mean_difference": -0.005, "mean_absolute_difference_as_percent_of_the_mean_size": 0.6, "mean_absolute_difference_in_changes_between_members_as_percent_of_their_mean_size": 6.7}}}, {"quantity": "shift from free Si(nPr)(OMe)3's C bonded to 3 H and C, in eV", "methods_and_checks": ["Plane-wave PAW DFT in VASP 6.6.1, as the difference of total energies with and without a core hole, corrected on a surface for the hole's periodic images. Each functional takes the same structure, which r²SCAN+rVV10 in our DFT code relaxed, mostly from a learned potential's proposal. Each element's binding energies are tied to one measured line, so the functionals' agreement on their size shows little, and it's their changes between members that test them. The runs have a frozen core, and on our test molecules r²SCAN's 2p shifts of Al, Si, P and S were on average 6 to 7% larger than all-electron PySCF's, by up to 0.6 eV, and some metals' were off by as large a share or more. A small shift whose initial- and final-state parts nearly cancel can be off by a larger one. A member with unlike atoms of an element gives the sort that its note names. Unless the quantity names an element, that atom can be of another element from one member to the next, as the one that binds comes first. Outside metals each face has its own zero, its vacuum level, so a change of binding energy between faces includes that of their potentials, and spectra wouldn't show it as it stands. Members can differ in their site and coverage, and their own records have the known errors."], "members": [{"member": "bare Mo(110)", "note": "1s of C in C5H13O2Si, bonded to 3 H and C; counted from free Si(nPr)(OMe)3's C bonded to 3 H and C; its sort is unchecked against measurements", "r²SCAN": -0.9, "RPBE": -1.03, "PBEsol": -0.89}, {"member": "bare W(110)", "note": "1s of C in C5H13O2Si, bonded to 3 H and C; counted from free Si(nPr)(OMe)3's C bonded to 3 H and C; its own record has a doubt; its sort is unchecked against measurements. With a hole in every cell the work function is under 2 eV, so the species probably draws too many electrons.", "r²SCAN": -0.13, "RPBE": -0.24, "PBEsol": -0.14}], "agreement": {"margin": 0.1, "all methods": {"on_each_member's_sign": {"agree": 2, "disagree": 0}, "on_each_pair's_order": {"agree": 1, "disagree": 0}}, "RPBE against r²SCAN": {"on_each_member's_sign": {"agree": 2, "disagree": 0}, "on_each_pair's_order": {"agree": 1, "disagree": 0}, "mean_difference": -0.12, "mean_absolute_difference_as_percent_of_the_mean_size": 23.3, "mean_absolute_difference_in_changes_between_members_as_percent_of_their_mean_size": 2.6}, "PBEsol against r²SCAN": {"on_each_member's_sign": {"agree": 2, "disagree": 0}, "on_each_pair's_order": {"agree": 1, "disagree": 0}, "mean_difference": 0.0, "mean_absolute_difference_as_percent_of_the_mean_size": 1.9, "mean_absolute_difference_in_changes_between_members_as_percent_of_their_mean_size": 2.6}}}, {"quantity": "shift from the substrate's own line, of a surface atom that the species has changed, in eV", "methods_and_checks": ["Plane-wave PAW DFT in VASP 6.6.1, as the difference of total energies with and without a core hole, corrected on a surface for the hole's periodic images. Each functional takes the same structure, which r²SCAN+rVV10 in our DFT code relaxed, mostly from a learned potential's proposal. Each element's binding energies are tied to one measured line, so the functionals' agreement on their size shows little, and it's their changes between members that test them. The runs have a frozen core, and on our test molecules r²SCAN's 2p shifts of Al, Si, P and S were on average 6 to 7% larger than all-electron PySCF's, by up to 0.6 eV, and some metals' were off by as large a share or more. A small shift whose initial- and final-state parts nearly cancel can be off by a larger one. A member with unlike atoms of an element gives the sort that its note names. Unless the quantity names an element, that atom can be of another element from one member to the next, as the one that binds comes first. Outside metals each face has its own zero, its vacuum level, so a change of binding energy between faces includes that of their potentials, and spectra wouldn't show it as it stands. Members can differ in their site and coverage, and their own records have the known errors."], "members": [{"member": "bare Mo(110)", "note": "3d5/2 of surface Mo bonded to 10 Mo, and to O of the species; its sort is unchecked against measurements", "r²SCAN": -0.11, "RPBE": -0.12, "PBEsol": -0.11}, {"member": "bare W(110)", "note": "4f7/2 of surface W bonded to 10 W, and to O of the species; its sort is unchecked against measurements", "r²SCAN": 0.03, "RPBE": 0.03, "PBEsol": 0.04}], "agreement": {"margin": 0.1, "all methods": {"on_each_member's_sign": {"agree": 1, "disagree": 0, "too_close_to_tell": 1}, "on_each_pair's_order": {"agree": 1, "disagree": 0}}, "RPBE against r²SCAN": {"on_each_member's_sign": {"agree": 1, "disagree": 0, "too_close_to_tell": 1}, "on_each_pair's_order": {"agree": 1, "disagree": 0}, "mean_difference": -0.005, "mean_absolute_difference_as_percent_of_the_mean_size": null, "mean_absolute_difference_in_changes_between_members_as_percent_of_their_mean_size": 7.1}, "PBEsol against r²SCAN": {"on_each_member's_sign": {"agree": 1, "disagree": 0, "too_close_to_tell": 1}, "on_each_pair's_order": {"agree": 1, "disagree": 0}, "mean_difference": 0.005, "mean_absolute_difference_as_percent_of_the_mean_size": null, "mean_absolute_difference_in_changes_between_members_as_percent_of_their_mean_size": 7.1}}}]}